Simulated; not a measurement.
{"formula": "Ca3Au2In9", "space_group": "Immm", "property": "Bader charges", "method": {"name": "r²SCAN, with Bader's analysis of the density", "program": "our DFT code", "known_error": "In our tests on over 100 crystals, our DFT code's and VASP's mean charges of an element differed by 0.01 e in the median, and by about 0.3 e at most, in perchlorates, where our DFT code's match a calculation with all the electrons."}, "notes": ["Sites are numbered by element in the order of the structure's list, and are given only where an element's atoms differ by 0.05 e or more.", "A Bader charge is not an oxidation state: in a salt it's usually smaller, and in an alloy it also counts how the atoms share the space.", "Our own script averages the atoms' charges, and gives any maximum of the density on a bond between two like atoms of a non-metal or metalloid to those atoms.", "Electrons between the atoms, as in an electride, count as an atom's unless the density has a maximum there.", "The values leave out spin–orbit coupling."], "structure": {"cell": {"a": 4.672, "b": 11.062, "c": 13.436}, "sites": [["Ca", "2a", 0, 0, 0], ["Ca", "4i", 0, 0, 0.3092], ["Au", "4h", 0, 0.1805, 0.5], ["In", "2d", 0.5, 0, 0.5], ["In", "8l", 0, 0.2858, 0.1393], ["In", "8l", 0, 0.3704, 0.351]], "relaxed_in": "r²SCAN", "starting_structure": "a calculated one from the Alexandria database"}, "values": {"mean_charges_e": {"Ca": 1.38, "Au": -1.04, "In": -0.23}, "charges_of_unlike_sites_e": {"In1": 0.06, "In2": -0.13, "In3": -0.41}, "mean_basin_volumes_Å3": {"Ca": 15.5, "Au": 27.1, "In": 27.4}}, "ground_state": {"method": "r²SCAN", "program": "our DFT code", "energy_above_hull_meV_per_atom": 58, "magnetic_order": "none"}, "run_times": {"this_property": ["Our DFT code, r²SCAN single point with Bader charges (14 atoms, 288 k-points): 17 s on 16 vCPUs (AMD EPYC)."]}}